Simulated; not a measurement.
{"formula": "NiFeTe2", "space_group": "P-4m2", "property": "orbital make-up of the electronic states", "method": {"name": "r²SCAN+rVV10, with Löwdin's projections of the states", "program": "our DFT code", "known_error": "In our tests on 61 crystals, our DFT code and VASP agreed within 0.05 eV on a centre and 1 point on a share nine times in ten, but another choice of orbitals often changes a share by 10 to 60% of itself, and typically moves a centre by 0.1 eV, or by 0.3 for an early metal's d and 0.7 for a metal's p."}, "notes": ["Our DFT code projects the states on free atoms' orbitals, made orthogonal by Löwdin's method, and our own script averages over energy, so counts and shares are approximate.", "A shell's centre is the mean energy of the middle 80% of its filled states, over all its element's atoms, and its marks are the means around their 10% and 90% points. Its count includes its share of the bonds, so a formally empty shell has one too.", "Energies are from the Fermi level, and states are counted down to −12 eV, or −17 for Te 5s and Te 5p. A shell may have gaps between its marks, so its centre is a mean and needn't be a level. Weight in a distant band can pull a mark far out, and the centre too.", "Densities of states are of both spins, and are converged to about 5%, except beside narrow peaks and in dips. Those at the Fermi level are averaged over about 0.1 eV, so beside a steep edge they take in its tail.", "The rest of the states lies in shells that aren't named, such as most elements' outer s, or in no orbital, as between the atoms. Most metals' empty p shells aren't projected on, so their neighbours' counts and shares take in part of that weight.", "These states are calculated without spin–orbit coupling, which would split Te 5p.", "The remaining notes are on the crystal's structure and ground state.", "r²SCAN+rVV10 can give a metal moments that are too large, or that the real one lacks, and can choose the wrong order."], "structure": {"cell": {"a": 3.8, "c": 6.243}, "sites": [["Ni", "1a", 0, 0, 0], ["Fe", "1b", 0.5, 0.5, 0], ["Te", "2g", 0, 0.5, 0.2733]], "relaxed_in": "r²SCAN+rVV10", "starting_structure": "a calculated one from the Alexandria database"}, "values": {"filled_shells": {"Ni 3d": {"electrons_per_atom": 8.9, "centre_eV": -1.79, "lower_mark_eV": -3.4, "upper_mark_eV": -0.6}, "Fe 3d": {"electrons_per_atom": 6.6, "centre_eV": -3.18, "lower_mark_eV": -4.8, "upper_mark_eV": -0.8}, "Te 5s": {"electrons_per_atom": 1.9, "centre_eV": -11.66, "lower_mark_eV": -12.5, "upper_mark_eV": -7.2}, "Te 5p": {"electrons_per_atom": 4.4, "centre_eV": -3.39, "lower_mark_eV": -5.4, "upper_mark_eV": -0.8}}, "states_at_the_fermi_level_per_eV_per_atom": 0.82, "mean_states_per_eV_per_atom_in_ranges_from_the_fermi_level": {"−1.5 to 0 eV": 1.11, "−0.3 to 0 eV": 1.0, "0 to 0.3 eV": 0.63, "0 to 1.5 eV": 0.74}, "shares_at_the_fermi_level_percent": {"Ni 3d": 36, "Te 5p": 30, "Fe 3d": 29, "the rest": 5}, "states_at_the_fermi_level_per_eV_per_atom_of_its_element": {"Ni 3d": 1.17, "Fe 3d": 0.94, "Te 5s": 0.006, "Te 5p": 0.5}}, "ground_state": {"method": "r²SCAN+rVV10", "program": "our DFT code", "energy_above_hull_meV_per_atom": 58, "magnetic_order": "antiferromagnetic"}, "notes_on_the_results": {"notes": ["Within 1.5 eV of the Fermi level the density of states, per eV and atom and averaged over about 0.1 eV, is highest (1.56) at −0.95 eV. It stays above half of that from −1.88 to −0.68 eV, which reaches beyond those 1.5 eV. Within 1.5 eV of the Fermi level it is lowest (0.13) at +0.45 eV."]}, "run_times": {"this_property": ["Our DFT code, r²SCAN+rVV10 single point with density of states (8 atoms, 7×7×7 k-mesh, 13×13×13 k-mesh for the density of states, spin-polarised): 70 s on 16 vCPUs (AMD EPYC)."]}}